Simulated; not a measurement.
{"title": "Selective deposition: the packing of a layer of imidazole on bare Cu(111)", "series": [{"series": "Selective deposition: a layer of imidazole on each surface", "what_changes": "the surface"}, {"series": "Selective deposition: a layer of each inhibitor on bare Cu(111)", "what_changes": "the inhibitor"}], "layer": "a layer of C₃H₃N₂ from imidazole, held by C–Cu and N–Cu bonds", "equation": "imidazole → C₃H₃N₂* + ½ H₂", "notation": "A star marks what is bound to the surface.", "method": {"slab": "The slab was cut from the bulk crystal, with 4 atomic layers. The lowest 2 are held at the bulk's places. Its pattern was then repeated in a wider cell. For this record DFT relaxed all but the 54 held atoms of the slab's 108 (Cu₁₀₈), in a periodic cell of 13.08 by 13.08 Å at 120° (1.48 nm²) that is 22.5 Å high.", "dft": "Plane-wave PAW DFT, with a cutoff of 510 eV (around which the plane waves fade out), a 2×2 mesh of k-points shifted from Γ by 0.5 and 0.5 of a step, Gaussian smearing of 0.2 eV and a dipole correction. Each gas is one molecule in a box, at the same cutoff. Structures were converged on r²SCAN+rVV10's own forces, nearly always to 0.04 eV/Å, and to 0.1 unless a doubt says otherwise, by our optimiser, in which a learned potential only chooses the next point. Each energy is then a single point with a search for lower electronic states, magnetic ones included. The values in optB88-vdW, rev-vdW-DF2 and RPBE are such single points on r²SCAN+rVV10's structures, and not those methods' own minima or saddles. RPBE has no dispersion term, so can put a state that dispersion binds, as it does a large adsorbed molecule, far too high.", "form": "Its form is the product of a first reaction on the clean face: scission of one of its C–H bonds. Our rule on r²SCAN+rVV10's rates picked it as the likeliest to last, of the forms that were calculated. The hydrogen that it leaves on the face is taken to go as H₂, with no barrier calculated. The fragment may well go on to lose more, which this layer leaves out.", "search": "Molecules were added one at a time, from 981 starts in all, which the potential PET-MAD (PET-MAD-S 1.6, learned from r²SCAN without spin), with D3(BJ) added, relaxed and ranked. The molecules could change their sites, and evenly spaced starts were tried too. The best were also annealed from 450 K with a second learned potential. At each listed coverage DFT took a few steps from the best few of each search, and relaxed the lowest. A lower packing may exist."}, "known_errors": ["This method's transition states missed our check against measurements: r²SCAN+rVV10 put 18 of 19, mostly of small molecules on silicon and metals, lower against the gas than experiments do, and was off by 0.38 eV on average (76% of their mean size, or 3.7 decades in a rate at 250 °C), and rev-vdW-DF2 by 0.30 eV (59%). A second check judged r²SCAN+rVV10's mean errors by pass marks that we fixed beforehand. Its measurements are mostly of small molecules, and its desorptions mostly of weakly bound ones, near 200 K. The 55 free-energy barriers to desorption from metals were 22% off, mostly too high, which passes, but is no better than guessing one value for all (rev-vdW-DF2 was 30% off, mostly too low, and misses). Without Au and Ag r²SCAN+rVV10's error is 32%, which would miss. The 31 on bare oxides and graphite were 18% off, which passes (rev-vdW-DF2 was 29% off, and misses). The 20 prefactors of desorption were 1.5 decades off, mostly too high, which only just passes, but is no better than guessing one value for all. The 16 free-energy barriers to a first reaction on metals were 26% off, mostly too low, which misses (rev-vdW-DF2 was 26% off, mostly too low, and misses). The 14 free-energy barriers to a layer's decomposition on metals were 51% off, mostly too high, which misses, and is no better than guessing one value for all (rev-vdW-DF2 was 50% off, and misses). The worst was four times too high, in a perfect layer that left its fragments no free site, and 3 more layers gave no value. The 10 chances that a precursor reacts at a collision were 4.2 decades off, too high in 8, which misses, and is no better than guessing one value for all (rev-vdW-DF2 was 4.0 decades off, too high in 8, and misses). About half of those references are our estimates from the dose that saturates a face, whereas the calculation is for its best site. The 12 chances that H₂ or CH₄ reacts at a collision with a metal were 1.6 decades off, too high in 12, which passes (rev-vdW-DF2 was 1.0 decades off, too high in 10, and passes). The 43 full layers' densities were 27% off, which misses. On metals the outcome was right for 42 of 43 molecules that react on heating, and 18 of 27 that leave whole, which misses. Another 5 of its slowest cases hadn't ended. No rate was checked for a precursor of Mo, Ru or Hf, on a native oxide, or for any precursor on a layer.", "Of 30 random early layers that were searched again, twice as hard and from another seed, 28 (nine on conductors) were compared in r²SCAN+rVV10, as the other two had since been given another form. The full layer's count changed in 10 (36%), by one molecule in seven and by two in three, so its density is rough. At the same coverage the mean energy of adding moved by 0.05 eV on average (4% of its mean size), either way. The first molecule's moved by over 0.1 eV in five, and by 0.69 eV (32%) at most.", "Every molecule takes one form, that of the first on the clean face, and counts only if it lies about as close to the face as that. Later reactions, such as further bonds to the face or cross-links, are left out, as are the barriers to adding each molecule. The cell holds a whole number of molecules, so the density comes in steps of 0.67 per nm². A real layer has disorder and gaps that so small a cell can't show.", "Energies are electronic ones, extrapolated to no smearing, with no zero-point, thermal or entropy terms and no spin–orbit coupling. They hold for this slab and coverage, and the slab's size wasn't varied for this case.", "These are calculated steps on ideal slabs, and no forecast of whether or where a film grows, even where the methods agree. A rule that we built on such steps called 22 of 50 published cases of selective deposition rightly (44%), where always saying “no selectivity” gets 25."], "coverages": {"about": "An energy of adding is the equation's, for each molecule that was added since the row before, and is negative where that is favourable. Heights are those of each molecule's top atom above the clean face's four highest heavy atoms. The hidden share and the widest opening (a circle's diameter) are of the molecules' van der Waals spheres, seen from straight above. The spacing is the mean distance to the nearest molecule's foot. Charges are Bader's, for each molecule's largest fragment. All but the energies are r²SCAN+rVV10's.", "in_order": [{"molecules": 0, "per_nm2": 0.0, "dipole_e_Å": 0.01, "work_function_eV": 4.94}, {"molecules": 1, "per_nm2": 0.7, "energy_of_adding_eV": {"r²SCAN+rVV10": -0.74, "rev-vdW-DF2": -0.48, "optB88-vdW": -0.49, "RPBE": 0.42}, "bonds_to_the_face": {"C–Cu": {"for_each_molecule": 2.0, "mean_Å": 2.04}, "N–Cu": {"for_each_molecule": 1.0, "mean_Å": 1.97}}, "heights_Å": [4.9], "spacing_Å": 13.1, "hidden_share": 0.13, "widest_opening_Å": 10.2, "charge_e": -0.36, "dipole_e_Å": 0.72, "work_function_eV": 4.08}, {"molecules": 2, "per_nm2": 1.3, "bonds_to_the_face": {"C–Cu": {"for_each_molecule": 2.0, "mean_Å": 2.04}, "N–Cu": {"for_each_molecule": 1.0, "mean_Å": 1.97}}, "heights_Å": [4.9, 4.9], "spacing_Å": 4.3, "hidden_share": 0.25, "widest_opening_Å": 7.6, "charge_e": -0.39, "dipole_e_Å": 1.23, "work_function_eV": 3.46}, {"molecules": 3, "per_nm2": 2.0, "bonds_to_the_face": {"C–Cu": {"for_each_molecule": 2.0, "mean_Å": 2.06}, "N–Cu": {"for_each_molecule": 1.0, "mean_Å": 1.98}}, "heights_Å": [4.8, 4.8, 4.8], "spacing_Å": 4.1, "hidden_share": 0.38, "widest_opening_Å": 8.3, "charge_e": -0.42, "dipole_e_Å": 1.56, "work_function_eV": 3.05}, {"molecules": 4, "per_nm2": 2.7, "bonds_to_the_face": {"C–Cu": {"for_each_molecule": 2.0, "mean_Å": 2.08}, "N–Cu": {"for_each_molecule": 1.0, "mean_Å": 1.99}}, "heights_Å": [4.8, 4.9, 4.9, 4.9], "spacing_Å": 4.1, "hidden_share": 0.5, "widest_opening_Å": 6.3, "charge_e": -0.45, "dipole_e_Å": 1.84, "work_function_eV": 2.72}, {"molecules": 5, "per_nm2": 3.4, "bonds_to_the_face": {"C–Cu": {"for_each_molecule": 1.8, "mean_Å": 2.05}, "N–Cu": {"for_each_molecule": 0.8, "mean_Å": 1.99}}, "heights_Å": [4.8, 4.9, 4.9, 4.9, 4.9], "spacing_Å": 4.2, "hidden_share": 0.61, "widest_opening_Å": 5.4, "charge_e": -0.45, "dipole_e_Å": 1.79, "work_function_eV": 2.78}, {"molecules": 6, "per_nm2": 4.0, "bonds_to_the_face": {"C–Cu": {"for_each_molecule": 1.8, "mean_Å": 2.05}, "N–Cu": {"for_each_molecule": 0.8, "mean_Å": 2.01}}, "heights_Å": [4.8, 4.9, 4.9, 4.9, 4.9, 5.1], "spacing_Å": 4.1, "hidden_share": 0.72, "widest_opening_Å": 4.4, "charge_e": -0.46, "dipole_e_Å": 1.98, "work_function_eV": 2.54}, {"molecules": 7, "per_nm2": 4.7, "bonds_to_the_face": {"C–Cu": {"for_each_molecule": 1.9, "mean_Å": 2.05}, "N–Cu": {"for_each_molecule": 0.9, "mean_Å": 2.02}}, "heights_Å": [4.8, 4.9, 4.9, 4.9, 4.9, 4.9, 5.1], "spacing_Å": 4.2, "hidden_share": 0.84, "widest_opening_Å": 2.6, "charge_e": -0.47, "dipole_e_Å": 2.14, "work_function_eV": 2.33}, {"molecules": 8, "per_nm2": 5.4, "bonds_to_the_face": {"C–Cu": {"for_each_molecule": 1.8, "mean_Å": 2.04}, "N–Cu": {"for_each_molecule": 0.9, "mean_Å": 2.06}}, "heights_Å": [4.8, 4.8, 4.8, 4.8, 4.8, 4.9, 4.9, 5.1], "spacing_Å": 3.9, "hidden_share": 0.91, "widest_opening_Å": 2.4, "charge_e": -0.47, "dipole_e_Å": 2.12, "work_function_eV": 2.35}, {"molecules": 9, "per_nm2": 6.1, "is": "the full layer", "bonds_to_the_face": {"C–Cu": {"for_each_molecule": 1.8, "mean_Å": 2.06}, "N–Cu": {"for_each_molecule": 0.8, "mean_Å": 2.04}}, "heights_Å": [4.8, 4.8, 4.8, 4.8, 4.9, 4.9, 4.9, 4.9, 5.1], "spacing_Å": 3.9, "hidden_share": 0.98, "widest_opening_Å": 0.5, "charge_e": -0.48, "dipole_e_Å": 2.23, "work_function_eV": 2.21}, {"molecules": 10, "per_nm2": 6.7, "is": "one more than the full layer", "bonds_to_the_face": {"C–Cu": {"for_each_molecule": 1.6, "mean_Å": 2.03}, "N–Cu": {"for_each_molecule": 0.7, "mean_Å": 2.05}}, "formulas_after_protons_moved": {"C₃H₃N₂": 8, "C₃H₄N₂": 1, "C₃H₂N₂": 1}, "heights_Å": [4.6, 4.8, 4.8, 4.8, 4.9, 5.0, 5.0, 5.0, 5.1, 5.1], "spacing_Å": 3.3, "hidden_share": 1.0, "widest_opening_Å": 0.3, "charge_e": -0.45, "dipole_e_Å": 2.02, "work_function_eV": 2.46}]}, "full_layer": {"criterion": "By our own criterion the layer is full once further molecules would each gain over 0.5 eV less than the first, on average. That is the least limit that we use.", "molecules": 9, "per_nm2": 6.1, "count_by_each_method_among_the_listed_coverages": {"r²SCAN+rVV10": 9, "rev-vdW-DF2": 9, "optB88-vdW": 9, "RPBE": 7}}, "values": [{"quantity": "the energy of adding the first molecule", "eV": {"r²SCAN+rVV10": -0.74, "rev-vdW-DF2": -0.48, "optB88-vdW": -0.49, "RPBE": 0.42}, "agreement": "The slab's 3 methods with dispersion agree on the sign, and span 0.26 eV, or 35% of r²SCAN+rVV10's value. RPBE, without dispersion, has the opposite sign to r²SCAN+rVV10."}, {"quantity": "the mean energy of adding a molecule, up to the full layer", "eV": {"r²SCAN+rVV10": -0.61, "rev-vdW-DF2": -0.34, "optB88-vdW": -0.4, "RPBE": 0.9}, "agreement": "The slab's 3 methods with dispersion agree on the sign, and span 0.27 eV, or 44% of r²SCAN+rVV10's value. RPBE, without dispersion, has the opposite sign to r²SCAN+rVV10."}], "notes": ["On a 3×3 mesh of k-points, r²SCAN+rVV10 moves the first molecule's energy by -0.01 eV (1%).", "On a 3×3 mesh of k-points, r²SCAN+rVV10 moves the full layer's mean energy by -0.01 eV (1%)."], "structure": {"about": "The full layer as r²SCAN+rVV10 relaxed it, in Å, without the hydrogens on carbon. The vacuum lies along +z.", "cell_in_the_plane": [[13.08, 0.0], [-6.54, 11.33]], "molecules": ["C -3.01 1.58 15.39; C -2.52 2.75 15.92; N -2.39 3.63 14.89; C -2.78 3.02 13.73; N -3.18 1.76 14.05; H -1.96 4.58 14.88", "C 12.07 -2.15 15.49; C 12.39 -0.94 16.04; N 12.58 -0.09 14.99; C 12.35 -0.74 13.81; N 12.04 -2.03 14.13; H 12.74 0.90 15.06", "C 3.65 6.15 16.08; C 2.29 6.01 16.15; N 1.87 6.00 14.85; C 2.94 6.12 13.99; N 4.04 6.23 14.78; H 0.90 5.88 14.56", "C 8.85 6.35 15.46; C 7.57 6.34 15.94; N 6.74 6.24 14.86; C 7.50 6.20 13.73; N 8.80 6.26 14.10; H 5.69 6.22 14.81", "C 7.59 -0.43 15.44; C 8.36 -1.41 16.01; N 8.85 -2.15 14.97; C 8.40 -1.65 13.78; N 7.62 -0.58 14.08; H 9.48 -2.94 15.05", "C -0.96 6.41 16.25; C -0.68 7.74 16.35; N -0.70 8.20 15.06; C -1.02 7.20 14.19; N -1.15 6.07 14.93; H -0.54 9.15 14.78", "C 0.74 3.19 15.49; C 1.51 2.19 16.03; N 2.06 1.54 14.95; C 1.66 2.12 13.78; N 0.84 3.15 14.13; H 2.70 0.75 15.02", "C 6.93 2.99 15.31; C 5.72 3.15 15.94; N 4.77 2.91 14.99; C 5.36 2.60 13.79; N 6.70 2.65 14.01; H 3.77 3.02 15.11", "C -2.37 10.67 15.45; C -3.46 10.09 16.05; N -4.16 9.48 15.05; C -3.53 9.65 13.86; N -2.41 10.38 14.10; H -5.02 8.96 15.17"], "atoms_of_the_face_that_they_are_bonded_to": "Cu -1.47 2.57 12.12; Cu 0.65 3.87 12.21; Cu 2.87 5.04 12.22; Cu 0.74 1.25 12.12; Cu 2.82 2.48 12.15; Cu 4.99 3.74 12.12; Cu 7.22 5.03 12.12; Cu -5.85 10.07 12.15; Cu 5.00 1.33 12.20; Cu 7.41 2.56 12.16; Cu 9.52 3.84 12.12; Cu -3.72 8.81 12.13; Cu -1.44 10.13 12.22; Cu 7.20 0.08 12.22; Cu 9.47 1.08 12.20; Cu -3.52 6.33 12.22; Cu -1.37 7.56 12.29; Cu 0.80 8.78 12.17; Cu 2.94 9.92 12.12; Cu 11.68 0.00 12.12; Cu 2.89 7.41 12.24; Cu 5.07 8.65 12.24; Cu 7.22 7.46 12.12"}, "run_times": ["search for a layer's packing with the learned potential PET-MAD and D3(BJ), 11 runs (116 to 196 atoms): 509 to 1,237 s each on 32 vCPUs (AMD EPYC).", "r²SCAN+rVV10 relaxation, with the learned potential PET-MAD choosing the steps, 3 runs (108 to 172 atoms): 70 to 258 s each on 16 vCPUs (AMD EPYC).", "r²SCAN+rVV10 single point, with a search for lower electronic states, 13 runs (108 to 188 atoms): 744 to 3,100 s each on 16 vCPUs (AMD EPYC, Intel Xeon).", "anneals by molecular dynamics, and relaxations with a learned potential, and not DFT, 10 runs (116 to 188 atoms): 158 to 173 s each on one shared H100.", "r²SCAN+rVV10 start of a relaxation, with the learned potential PET-MAD choosing the steps, 50 runs (116 to 188 atoms): 97 to 999 s each on 16 vCPUs (AMD EPYC, Intel Xeon).", "r²SCAN+rVV10 relaxation of a molecule in the DFT code, with the learned potential PET-MAD choosing the steps, 2 runs (2 to 9 atoms): 13 to 62 s each on 8 vCPUs (AMD EPYC, Intel Xeon).", "r²SCAN+rVV10 single point of a molecule in the DFT code, with a search for lower electronic states, 2 runs (2 to 9 atoms): 14 to 71 s each on 8 vCPUs (AMD EPYC, Intel Xeon).", "search for a layer's weakest molecule with the learned potential PET-MAD and D3(BJ) (180 atoms): 104 s on 16 vCPUs (AMD EPYC).", "rev-vdW-DF2 single point, with a search for lower electronic states, 11 runs (108 to 188 atoms): 464 to 2,878 s each on 16 vCPUs (AMD EPYC, Intel Xeon).", "optB88-vdW single point, with a search for lower electronic states, 11 runs (108 to 188 atoms): 463 to 1,659 s each on 16 vCPUs (AMD EPYC, Intel Xeon).", "RPBE single point, with a search for lower electronic states, 11 runs (108 to 188 atoms): 451 to 1,311 s each on 16 vCPUs (AMD EPYC, Intel Xeon).", "rev-vdW-DF2 single point of a molecule in the DFT code, with a search for lower electronic states, 2 runs (2 to 9 atoms): 14 to 18 s each on 8 vCPUs (AMD EPYC).", "optB88-vdW single point of a molecule in the DFT code, with a search for lower electronic states, 2 runs (2 to 9 atoms): 14 to 19 s each on 8 vCPUs (AMD EPYC).", "RPBE single point of a molecule in the DFT code, with a search for lower electronic states, 2 runs (2 to 9 atoms): 7 to 11 s each on 8 vCPUs (AMD EPYC).", "r²SCAN+rVV10 single point, with a search for lower electronic states, 3 runs (108 to 180 atoms): 762 to 1,413 s each on 32 vCPUs (AMD EPYC, Intel Xeon)."]}